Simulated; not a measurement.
{"formula": "Cu3Ag2Au3", "space_group": "Immm", "property": "orbital make-up of the electronic states", "method": {"name": "r²SCAN, with Löwdin's projections of the states", "program": "our DFT code", "known_error": "In our tests on 61 crystals, our DFT code and VASP agreed within 0.05 eV on a centre and 1 point on a share nine times in ten, but another choice of orbitals often changes a share by 10 to 60% of itself, and typically moves a centre by 0.1 eV, or by 0.3 for an early metal's d and 0.7 for a metal's p."}, "notes": ["Our DFT code projects the states on free atoms' orbitals, made orthogonal by Löwdin's method, and our own script averages over energy, so counts and shares are approximate.", "A shell's centre is the mean energy of the middle 80% of its filled states, over all its element's atoms, and its marks are the means around their 10% and 90% points. Its count includes its share of the bonds, so a formally empty shell has one too.", "Energies are from the Fermi level, and states are counted down to −12 eV. A shell may have gaps between its marks, so its centre is a mean and needn't be a level. Weight in a distant band can pull a mark far out, and the centre too.", "Densities of states are of both spins, and are converged to about 5%, except beside narrow peaks and in dips. Those at the Fermi level are averaged over about 0.1 eV, so beside a steep edge they take in its tail.", "These states are calculated without spin–orbit coupling, which would split Au 5d."], "caution": "Some of these results are doubtful; see the notes after them.", "structure": {"cell": {"a": 3.585, "b": 4.104, "c": 16.575}, "sites": [["Cu", "2a", 0, 0, 0], ["Cu", "4j", 0.5, 0, 0.3799], ["Ag", "4i", 0, 0, 0.2562], ["Au", "2c", 0.5, 0.5, 0], ["Au", "4j", 0.5, 0, 0.1205]], "relaxed_in": "r²SCAN", "starting_structure": "a calculated one from the Alexandria database"}, "values": {"filled_shells": {"Cu 3d": {"electrons_per_atom": 9.8, "centre_eV": -2.45, "lower_mark_eV": -4.3, "upper_mark_eV": -1.8}, "Ag 4d": {"electrons_per_atom": 9.9, "centre_eV": -4.86, "lower_mark_eV": -6.4, "upper_mark_eV": -3.1}, "Au 5d": {"electrons_per_atom": 9.8, "centre_eV": -4.71, "lower_mark_eV": -6.4, "upper_mark_eV": -2.4}}, "states_at_the_fermi_level_per_eV_per_atom": 0.27, "mean_states_per_eV_per_atom_in_ranges_from_the_fermi_level": {"−1.5 to 0 eV": 0.3, "−0.3 to 0 eV": 0.28, "0 to 0.3 eV": 0.26, "0 to 1.5 eV": 0.25}, "shares_at_the_fermi_level_percent": {"Cu 3d": 15, "Au 5d": 9, "Ag 4d": 4, "the rest": 72}, "states_at_the_fermi_level_per_eV_per_atom_of_its_element": {"Cu 3d": 0.11, "Ag 4d": 0.041, "Au 5d": 0.068}}, "ground_state": {"method": "r²SCAN", "program": "our DFT code", "energy_above_hull_meV_per_atom": 43, "magnetic_order": "none"}, "notes_on_the_results": {"notes": ["Within 1.5 eV of the Fermi level the density of states, per eV and atom and averaged over about 0.1 eV, is highest (0.50) at the lower end of that range. Within 1.5 eV of the Fermi level it is lowest (0.24) at +1.25 eV.", "The rest of the states lies in shells that aren't named, such as most elements' outer s, or in no orbital, as between the atoms. At the Fermi level it is so large that the named shells are a poor description. Most metals' empty p shells aren't projected on, so their neighbours' counts and shares take in part of that weight."]}, "run_times": {"this_property": ["Our DFT code, r²SCAN single point with density of states (8 atoms, 10×10×10 k-mesh, 19×19×19 k-mesh for the density of states): 90 s on 16 vCPUs (Intel Xeon)."]}}